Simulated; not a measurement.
{"formula": "Fe3Ga", "space_group": "P6_3/mmc", "property": "magnetic ground state among collinear orders", "method": {"name": "r²SCAN", "program": "dft", "known_error": "On metals of V to Ni other than oxides and halides in our tests, it told rightly whether a magnet has a net moment or is an antiferromagnet in 82 of 96, made strong magnets' net moments 14% too large on average, and gave moments to 13 of 22 that have no magnetic order."}, "notes": ["The moments are spins alone, and a site's is that within a sphere whose radius is about 0.4 of its atom's shortest bond.", "Moments that are too large can reverse the polarisation's sign, as they do in iron.", "A real form can lie above another if it is made at high pressure or temperature. DFT can also misrank two forms, as r²SCAN puts rutile above anatase, and hcp Co above bcc.", "r²SCAN puts the magnetic metals Cr, Fe and Co too low in energy beside many of their compounds, so one that has been made can seem unstable, most of all where that element is among its competing phases.", "In our tests r²SCAN made most magnetic metals' net moments too large, a few by over half. A weak moment can be several times too large, and even a large one may not be real."], "caution": "Some of these results are doubtful; see the notes after them.", "values": {"magnetic_order": "ferromagnetic", "kind_of_order_is_decided_in_this_method": true, "net_moment_μB_per_formula_unit": 7.38, "magnetisation_T": 1.76, "site_moments_μB": {"Fe": 2.61, "Ga": -0.15}, "spin_polarisation_at_fermi_level_percent": -22, "list_of_orders": [{"order": "parallel spins", "energy_meV_per_magnetic_atom": 0}, {"order": "spins opposed in none of the Fe–Fe pairs at 2.47 Å, none at 2.55 Å and 2/3 at 2.69 Å", "energy_meV_per_magnetic_atom": 64}, {"order": "spins opposed in none of the Fe–Fe pairs at 2.47 Å, half at 2.55 Å and none at 2.69 Å", "energy_meV_per_magnetic_atom": 152}, {"order": "spins opposed in 2/3 of the Fe–Fe pairs at 2.47 Å, 1/3 at 2.55 Å and none at 2.69 Å", "energy_meV_per_magnetic_atom": 224}]}, "measured": ["Measured on Fe3Ga (Fm-3m): ordered moment 1.5 μB (for Fe, 298 K, site A).", "Measured on Fe3Ga (Fm-3m): ordered moment 1.7 μB (for Fe)."], "structure": {"cell": {"a": 5.162, "c": 4.228}, "sites": [["Fe", "6h", 0.8405, 0.681, 0.25], ["Ga", "2c", "1/3", "2/3", 0.25]], "relaxed_in": "r²SCAN", "starting_structure": "a calculated one from the Materials Project"}, "ground_state": {"method": "r²SCAN", "program": "dft", "energy_above_hull_meV_per_atom": 38}, "notes_on_the_results": {"notes": ["By their coarse meshes of k-points, the list's energies can be several meV off.", "The polarisation is averaged over about 0.1 eV, and is negative since it favours the minority spin.", "The crystal lies 38 meV per atom above another structure of this formula, a measured one (COD 1525358) in space group Pm-3m.", "This is the lowest state found from 11 collinear starts. The list's distances and energies, per Fe, are from rougher runs with fewer k-points, on the structure relaxed from parallel spins. With the two compared states relaxed and with the full k-points, the best other state lies 61 meV per Fe higher. The list leaves out further states, from +231 up."]}}